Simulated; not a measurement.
{"material": "amorphous Ge₁O₁.₄₅N₀.₃₆ on GaN", "family": "amorphous insulators on GaN and silicon carbide", "design": {"channel": "GaN", "host": "Ge", "guest": null, "share": 0.5, "nitrogen": 0.2}, "what": "one cell of amorphous Ge₁O₁.₄₅N₀.₃₆", "formula": "Ge42N16O60", "method": "Quenched from the melt with the learned potential PET-MAD, which also gave the vibrations, and relaxed with its cell in r²SCAN (our DFT code). The gap with vibrations is from one snapshot, so its difference from the gap at rest is noisy. A gap is at Γ. It passes over one filled level for every 20 anions, and up to as many empty ones that are spread over fewer than ten atoms. The optical permittivity is from r²SCAN in VASP.", "check_against_measurements": {"summary": "Barriers for holes were compared with 18 photoemission values from three groups, mostly of simple oxides on GaN. A change of insulator within one group's values was 0.63 eV off, against 1.03 eV for predicting no change, but among the metal oxides alone it was hardly better than predicting no change. Barriers for electrons failed the same check (1.6 eV off, no better than no change), and oxynitrides, the interface's own dipole and the other properties are unchecked.", "properties": {"barrier for holes": {"bar": "missed, with an error in a change of 0.63 eV, where 0.5 was allowed and predicting no change gives 1.03", "least_change_taken_as_resolved": "0.65 eV"}}, "failed": {"barrier for electrons": "an error in a change of 1.63 eV, against a bar of 0.50 and 1.60 for predicting no change"}}, "known_limit": "Against 12 measured cases on GaN and SiC, ten of this method's conduction edges were within about 0.8 eV, as often high as low. MgO's was about 3 eV too low, and that of an oxide of Al and Ti 1.5 eV too high. So a change in the barrier for electrons between insulators was no better than predicting none.", "caveats": ["By our own rule, a cell is partly crystallised if its cations' strongest Bragg peak is over half a perfect crystal's. Glassy ones have 0.15 to 0.4 of it, and some lie between.", "The hybrid's gaps of these glasses can miss those of real films by about 2 eV either way. Silica's is 9.9 eV against a measured 8.9 (Afanas'ev and Stesmans, 2000), and MgO's barriers on GaN are 2.3 eV for holes and 0.1 for electrons, against a measured 1.2 and 2.8 (Supardan and colleagues, 2019)."], "quench_ps": 14.7, "partly_crystallised": false, "density_g_cm3": 4.043, "optical_permittivity_zz": 3.077, "gap_ev": {"r2scan": 2.75, "hse06": 3.831, "dielectric_dependent_pbe0": 5.305, "dielectric_dependent_pbe0_with_vibrations": 4.959}, "cations": {"Ge": {"anions_around": 4.024, "median_bond_angstrom": 1.767}}, "largest_force_left_ev_angstrom": 0.026, "structure_from_learned_potential": {"lattice_angstrom": [[12.018, 0.0, 0.0], [0.0, 12.018, 0.0], [0.0, 0.0, 12.018]], "sites_fractional": [["Ge", 0.838, 0.2095, 0.7984], ["O", 0.5114, 0.9055, 0.2739], ["Ge", 0.1629, 0.6113, 0.8145], ["O", 0.1119, 0.5262, 0.5107], ["O", 0.5393, 0.5165, 0.3937], ["N", 0.1249, 0.0251, 0.4628], ["O", 0.4923, 0.5295, 0.6936], ["Ge", 0.7656, 0.7632, 0.9416], ["O", 0.9622, 0.3003, 0.7656], ["Ge", 0.971, 0.9003, 0.1424], ["N", 0.7, 0.4654, 0.5736], ["O", 0.4187, 0.2629, 0.3934], ["N", 0.1258, 0.773, 0.4777], ["N", 0.2782, 0.5163, 0.7894], ["Ge", 0.1972, 0.1806, 0.138], ["O", 0.5322, 0.4849, 0.9396], ["O", 0.8313, 0.6349, 0.953], ["O", 0.4889, 0.931, 0.9105], ["O", 0.2097, 0.7277, 0.8896], ["O", 0.0008, 0.4412, 0.316], ["O", 0.1365, 0.4662, 0.1146], ["O", 0.1621, 0.3359, 0.6639], ["O", 0.9564, 0.3448, 0.5192], ["O", 0.8681, 0.8658, 0.9529], ["O", 0.7006, 0.0393, 0.3322], ["Ge", 0.4682, 0.5607, 0.2717], ["Ge", 0.5313, 0.2819, 0.8775], ["O", 0.5037, 0.1335, 0.2215], ["Ge", 0.4749, 0.0293, 0.8028], ["Ge", 0.9001, 0.5472, 0.303], ["Ge", 0.0001, 0.7932, 0.3929], ["O", 0.5368, 0.2635, 0.6115], ["Ge", 0.1582, 0.6537, 0.5604], ["O", 0.4843, 0.6973, 0.8519], ["O", 0.2446, 0.9291, 0.6307], ["O", 0.1005, 0.6642, 0.6952], ["Ge", 0.5856, 0.956, 0.5572], ["Ge", 0.063, 0.4101, 0.4426], ["O", 0.3031, 0.638, 0.5834], ["O", 0.6417, 0.772, 0.0221], ["O", 0.7231, 0.4474, 0.0841], ["Ge", 0.9543, 0.1638, 0.1438], ["Ge", 0.2059, 0.9048, 0.4888], ["O", 0.4286, 0.6935, 0.3195], ["Ge", 0.7627, 0.581, 0.6591], ["O", 0.351, 0.407, 0.5659], ["N", 0.5346, 0.0697, 0.465], ["N", 0.154, 0.3347, 0.902], ["Ge", 0.0738, 0.0264, 0.3267], ["N", 0.5785, 0.2801, 0.0214], ["Ge", 0.4342, 0.2606, 0.2461], ["N", 0.2969, 0.2826, 0.1846], ["O", 0.3287, 0.5108, 0.2536], ["Ge", 0.8519, 0.0112, 0.9626], ["Ge", 0.6504, 0.3426, 0.6556], ["Ge", 0.2943, 0.4009, 0.8877], ["Ge", 0.254, 0.3004, 0.5535], ["Ge", 0.2464, 0.0676, 0.672], ["Ge", 0.1065, 0.2634, 0.7751], ["N", 0.3257, 0.0574, 0.8034], ["O", 0.9294, 0.4184, 0.0123], ["Ge", 0.2423, 0.0227, 0.9225], ["Ge", 0.3524, 0.5214, 0.6566], ["Ge", 0.838, 0.5266, 0.051], ["O", 0.8923, 0.8678, 0.4608], ["O", 0.2388, 0.1407, 0.0028], ["O", 0.5582, 0.146, 0.8243], ["O", 0.2518, 0.9097, 0.0132], ["N", 0.9493, 0.1076, 0.2873], ["O", 0.941, 0.6603, 0.382], ["O", 0.3311, 0.8872, 0.4155], ["N", 0.9733, 0.0337, 0.0561], ["O", 0.6912, 0.8141, 0.8221], ["N", 0.0425, 0.8811, 0.2752], ["O", 0.6896, 0.5885, 0.7843], ["O", 0.507, 0.9636, 0.6788], ["O", 0.6162, 0.3672, 0.7929], ["O", 0.8925, 0.5953, 0.1674], ["Ge", 0.5499, 0.5682, 0.8227], ["N", 0.8911, 0.0724, 0.8266], ["O", 0.7261, 0.9475, 0.6009], ["Ge", 0.4528, 0.8203, 0.3788], ["Ge", 0.2736, 0.4296, 0.1477], ["O", 0.7922, 0.2623, 0.9227], ["O", 0.5505, 0.8306, 0.49], ["O", 0.1757, 0.0672, 0.2223], ["Ge", 0.5637, 0.8084, 0.9007], ["O", 0.0655, 0.5564, 0.9056], ["O", 0.0404, 0.7941, 0.0614], ["O", 0.9523, 0.8951, 0.6835], ["O", 0.391, 0.3047, 0.84], ["O", 0.5405, 0.5696, 0.146], ["O", 0.3366, 0.452, 0.0172], ["O", 0.514, 0.3769, 0.2087], ["O", 0.3085, 0.1688, 0.5857], ["O", 0.7701, 0.497, 0.3423], ["Ge", 0.8381, 0.8541, 0.5942], ["Ge", 0.1408, 0.8267, 0.9649], ["O", 0.7148, 0.0568, 0.9869], ["N", 0.783, 0.2662, 0.6681], ["Ge", 0.8915, 0.3716, 0.643], ["N", 0.1093, 0.1166, 0.7265], ["Ge", 0.5344, 0.2211, 0.4733], ["O", 0.1069, 0.9456, 0.8668], ["Ge", 0.7103, 0.2016, 0.0313], ["Ge", 0.5554, 0.0352, 0.3167], ["Ge", 0.8105, 0.0522, 0.2448], ["Ge", 0.0088, 0.0047, 0.7609], ["N", 0.8007, 0.1846, 0.1533], ["O", 0.067, 0.2511, 0.1164], ["O", 0.7988, 0.7125, 0.6102], ["O", 0.1725, 0.3139, 0.4323], ["Ge", 0.0702, 0.4349, 0.9876], ["O", 0.6486, 0.3003, 0.4185], ["O", 0.8892, 0.509, 0.6895], ["Ge", 0.6625, 0.4475, 0.4245], ["Ge", 0.5761, 0.438, 0.0782], ["O", 0.8263, 0.9168, 0.1811]]}, "structure_after_r2scan": {"lattice_angstrom": [[12.083, 0.074, -0.227], [0.074, 11.753, 0.076], [-0.227, 0.076, 12.252]], "sites_fractional": [["Ge", 0.8374, 0.2094, 0.7982], ["O", 0.5137, 0.9009, 0.2806], ["Ge", 0.1529, 0.6087, 0.8161], ["O", 0.089, 0.5286, 0.5305], ["O", 0.5409, 0.5161, 0.3832], ["N", 0.1337, 0.0334, 0.4622], ["O", 0.4847, 0.5406, 0.6939], ["Ge", 0.7729, 0.7615, 0.9427], ["O", 0.9616, 0.2988, 0.7655], ["Ge", 0.9763, 0.9029, 0.1476], ["N", 0.6915, 0.4701, 0.5712], ["O", 0.4235, 0.267, 0.3873], ["N", 0.1198, 0.7762, 0.4803], ["N", 0.2719, 0.5172, 0.7917], ["Ge", 0.1999, 0.1748, 0.1345], ["O", 0.5324, 0.4811, 0.9327], ["O", 0.8346, 0.6276, 0.9526], ["O", 0.4973, 0.9378, 0.91], ["O", 0.2004, 0.711, 0.9089], ["O", 0.0013, 0.4476, 0.3232], ["O", 0.1416, 0.4742, 0.1], ["O", 0.1595, 0.3341, 0.6695], ["O", 0.9509, 0.3403, 0.5215], ["O", 0.8779, 0.8617, 0.9552], ["O", 0.7072, 0.0398, 0.3249], ["Ge", 0.4693, 0.5624, 0.2617], ["Ge", 0.5312, 0.2897, 0.8721], ["O", 0.5043, 0.1299, 0.2211], ["Ge", 0.476, 0.0334, 0.7991], ["Ge", 0.8954, 0.5513, 0.3043], ["Ge", 0.9934, 0.8003, 0.3965], ["O", 0.5367, 0.2632, 0.6036], ["Ge", 0.1473, 0.6578, 0.5689], ["O", 0.4907, 0.7013, 0.8546], ["O", 0.2454, 0.9218, 0.6304], ["O", 0.0967, 0.6778, 0.7007], ["Ge", 0.5832, 0.9547, 0.56], ["Ge", 0.0558, 0.4118, 0.4523], ["O", 0.2916, 0.64, 0.5868], ["O", 0.6533, 0.7715, 0.0225], ["O", 0.7219, 0.444, 0.0836], ["Ge", 0.957, 0.1695, 0.141], ["Ge", 0.208, 0.9046, 0.4886], ["O", 0.4267, 0.6945, 0.313], ["Ge", 0.7573, 0.5835, 0.6568], ["O", 0.3466, 0.407, 0.576], ["N", 0.5434, 0.0681, 0.4605], ["N", 0.1547, 0.3282, 0.9026], ["Ge", 0.0776, 0.034, 0.329], ["N", 0.5802, 0.2794, 0.014], ["Ge", 0.4354, 0.2596, 0.2438], ["N", 0.2965, 0.2799, 0.1831], ["O", 0.3316, 0.5119, 0.2425], ["Ge", 0.8585, 0.0103, 0.963], ["Ge", 0.6472, 0.3442, 0.6523], ["Ge", 0.2924, 0.3977, 0.8875], ["Ge", 0.25, 0.2999, 0.5639], ["Ge", 0.2428, 0.0614, 0.6743], ["Ge", 0.1056, 0.2586, 0.7771], ["N", 0.3255, 0.0524, 0.8044], ["O", 0.9308, 0.4114, 0.0198], ["Ge", 0.2513, 0.0147, 0.9237], ["Ge", 0.3448, 0.524, 0.6637], ["Ge", 0.8376, 0.5207, 0.0536], ["O", 0.8903, 0.878, 0.4653], ["O", 0.2447, 0.1326, 0.0053], ["O", 0.5587, 0.1518, 0.8176], ["O", 0.2616, 0.8994, 0.015], ["N", 0.9528, 0.1165, 0.2835], ["O", 0.927, 0.6699, 0.3803], ["O", 0.3307, 0.8831, 0.4186], ["N", 0.978, 0.0358, 0.0584], ["O", 0.6957, 0.8187, 0.8264], ["N", 0.0405, 0.8859, 0.2832], ["O", 0.6889, 0.5925, 0.7794], ["O", 0.5048, 0.9681, 0.6764], ["O", 0.611, 0.3743, 0.7843], ["O", 0.8877, 0.5938, 0.1687], ["Ge", 0.5521, 0.5698, 0.8192], ["N", 0.8957, 0.0712, 0.8301], ["O", 0.7244, 0.9514, 0.6043], ["Ge", 0.4523, 0.8173, 0.3822], ["Ge", 0.2756, 0.4291, 0.1396], ["O", 0.7915, 0.2654, 0.9172], ["O", 0.5486, 0.8254, 0.4962], ["O", 0.1747, 0.0626, 0.2211], ["Ge", 0.5715, 0.8118, 0.9032], ["O", 0.0499, 0.5423, 0.8877], ["O", 0.0498, 0.7946, 0.0754], ["O", 0.9516, 0.8925, 0.6863], ["O", 0.3893, 0.3054, 0.8337], ["O", 0.5376, 0.571, 0.1381], ["O", 0.3438, 0.4415, 0.0153], ["O", 0.5162, 0.3732, 0.2012], ["O", 0.307, 0.1654, 0.5938], ["O", 0.7707, 0.4955, 0.3442], ["Ge", 0.8374, 0.858, 0.5943], ["Ge", 0.1428, 0.8217, 0.9759], ["O", 0.721, 0.0556, 0.9805], ["N", 0.7801, 0.2669, 0.6689], ["Ge", 0.8893, 0.37, 0.642], ["N", 0.1074, 0.1106, 0.7265], ["Ge", 0.5392, 0.2217, 0.4683], ["O", 0.11, 0.9399, 0.8727], ["Ge", 0.713, 0.2028, 0.024], ["Ge", 0.5627, 0.0322, 0.3169], ["Ge", 0.8147, 0.0574, 0.2409], ["Ge", 0.0096, 0.0001, 0.766], ["N", 0.8039, 0.1891, 0.1461], ["O", 0.0716, 0.2524, 0.1104], ["O", 0.7955, 0.7153, 0.6059], ["O", 0.1688, 0.3184, 0.4428], ["Ge", 0.0672, 0.4285, 0.9825], ["O", 0.654, 0.2983, 0.4184], ["O", 0.8851, 0.5098, 0.686], ["Ge", 0.664, 0.4487, 0.4231], ["Ge", 0.5743, 0.4361, 0.0746], ["O", 0.8316, 0.9191, 0.1787]]}, "run_times": ["r²SCAN and HSE06 on the channel's crystal in our DFT code (4 atoms): 11 s on 16 vCPUs (Intel Xeon).", "melt, quench and vibrations of the glass with PET-MAD, 6 runs (118 atoms): 2,355 to 3,164 s each on 4 vCPUs (AMD EPYC, Intel Xeon).", "r²SCAN relaxation of the glass in our DFT code, 6 runs (118 atoms): 177 to 550 s each on 16 vCPUs (AMD EPYC, Intel Xeon).", "levels of the glass in our DFT code, once with HSE06 and twice with dielectric-dependent PBE0, 6 runs (118 atoms): 454 to 1,623 s each on 16 vCPUs (AMD EPYC, Intel Xeon).", "melt and quench of the insulator on the channel with PET-MAD, 10 runs (300 atoms): 573 to 1,973 s each on 16 vCPUs (AMD EPYC, Intel Xeon).", "r²SCAN relaxation of the stack in our DFT code, 10 runs (390 atoms): 451 to 2,076 s each on 16 vCPUs (AMD EPYC, Intel Xeon)."]}